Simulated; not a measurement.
{"formula": "CrB", "space_group": "Cmcm", "property": "a calculation that gave no result", "of": {"calculation": "the phonons' Boltzmann equation", "settings": {"functional": "r2SCAN", "temperature": 300, "grain": 100}}, "method": {"name": "the phonons' Boltzmann equation, for the crystal as relaxed in r²SCAN", "program": "dft"}, "notes": ["Those differ slightly, which adds to the error of any difference between the runs, and can by itself fail a check.", "The remaining notes are on the crystal's structure and ground state.", "A real form can lie above another if it is made at high pressure or temperature. DFT can also misrank two forms, as r²SCAN puts rutile above anatase, and hcp Co above bcc.", "r²SCAN puts the magnetic metals Cr, Fe and Co too low in energy beside many of their compounds, so one that has been made can seem unstable, most of all where that element is among its competing phases."], "caution": "The crystal's structure or ground state is in some doubt; see the notes after the results.", "structure": {"cell": {"a": 2.905, "b": 7.815, "c": 2.912}, "sites": [["Cr", "4c", 0, 0.1453, 0.25], ["B", "4c", 0, 0.4351, 0.25]], "relaxed_in": "r²SCAN", "starting_structure": "a measured one from the Crystallography Open Database"}, "ground_state": {"method": "r²SCAN", "program": "dft", "energy_above_hull_meV_per_atom": 7, "magnetic_order": "antiferromagnetic"}, "notes_on_the_results": {"notes": ["The conductivity isn't settled, since in 2 of the first 2 pairs of displaced supercells the electrons settled with other magnetic moments than the crystal's at rest. The supercells have other k-points and another smearing than the ground state, which can change a metal's moments too.", "The remaining notes are on the crystal's structure and ground state.", "The crystal lies 7 meV per atom above another structure of this formula, one from the Materials Project in space group I4_1/amd.", "DFT often gives a metal weak moments that the real one lacks, so this one's may not be real."]}, "run_times": {"this_calculation": ["Drawing of randomly displaced supercells: 1 s on 4 vCPUs (AMD EPYC).", "r²SCAN single point, 3 runs (spin-polarised): from 9.3 min (24 atoms, 5×5×5 k-mesh) to 18 min (40 atoms, 60 k-points) on 16 vCPUs (AMD EPYC), summing to 44 min.", "r²SCAN single point (24 atoms, 5×5×5 k-mesh, spin-polarised): 50 s on 16 vCPUs (AMD EPYC).", "Together these used 12 vCPU-hours."]}}